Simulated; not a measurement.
{"formula": "Zn2(TeO3)Br2", "space_group": "Pccn", "property": "one free layer's structure and bands, and the energy to peel it off the crystal", "method": {"name": "r²SCAN+rVV10, with HSE06 for the gap that is marked so", "program": "dft", "known_error": "In our tests its exfoliation energies lay within the wide scatter of measurements for three crystals and 35% under the one measurement for a fourth, the gaps of 11 monolayers were on average a fifth narrower than tunnelling spectra give on a substrate (which itself narrows them), and the ionisation energies of three dichalcogenides were within 0.15 eV of the usual values on a substrate, so that with the narrow gaps their affinities came out 0.4 to 0.6 eV too large, while wide-gap BN's ionisation energy was 1.5 eV too small. Those tests were all without HSE06."}, "notes": ["The layer's other figures leave out spin–orbit coupling.", "The shortest contact between the crystal's layers is Te–Br.", "The layer was relaxed with about 14 Å of vacuum between its images, keeping its symmetry, and wasn't tested for distortions or unstable vibrations. Its cell is converged to about 0.3% by its stress, with any steps made between relaxations in fixed cells.", "The space group and the ground state are the bulk crystal's, as are the sizes of the errors in the later notes, though their warnings about the method hold for the layer too.", "The remaining notes are on the crystal's structure and ground state.", "The gap in r²SCAN+rVV10 is typically 20 to 30% too narrow, by our tests.", "With spin–orbit coupling a gap in r²SCAN+rVV10 is usually too narrow, so it needn't be nearer the real one than the gap without."], "caution": "Some of these results are doubtful; see the notes after them.", "structure": {"free_layer": {"layer_group_in_its_standard_setting": "p2_1/b11", "cell": {"a": 7.66, "b": 10.559, "gamma": 90.0}, "columns": ["element", "x", "y", "height_Å"], "atoms": [["Zn", 0.3345, 0.9766, -1.718], ["Zn", 0.8345, 0.5234, -1.718], ["Zn", 0.0993, 0.7617, -0.234], ["Zn", 0.5993, 0.7383, -0.234], ["Zn", 0.4007, 0.2617, 0.234], ["Zn", 0.9007, 0.2383, 0.234], ["Zn", 0.1655, 0.4766, 1.718], ["Zn", 0.6655, 0.0234, 1.718], ["Te", 0.2906, 0.5383, -1.499], ["Te", 0.7906, 0.9617, -1.499], ["Te", 0.2094, 0.0383, 1.499], ["Te", 0.7094, 0.4617, 1.499], ["Br", 0.1583, 0.8685, -3.245], ["Br", 0.6583, 0.6315, -3.245], ["Br", 0.4223, 0.1936, -2.163], ["Br", 0.9223, 0.3064, -2.163], ["Br", 0.0777, 0.6936, 2.163], ["Br", 0.5777, 0.8064, 2.163], ["Br", 0.3417, 0.3685, 3.245], ["Br", 0.8417, 0.1315, 3.245], ["O", 0.0603, 0.5946, -1.241], ["O", 0.5603, 0.9054, -1.241], ["O", 0.3551, 0.6885, -0.644], ["O", 0.8551, 0.8115, -0.644], ["O", 0.1959, 0.9379, -0.067], ["O", 0.6958, 0.5621, -0.067], ["O", 0.3041, 0.4379, 0.067], ["O", 0.8042, 0.0621, 0.067], ["O", 0.1449, 0.1885, 0.644], ["O", 0.6449, 0.3115, 0.644], ["O", 0.4397, 0.0946, 1.241], ["O", 0.9397, 0.4054, 1.241]], "relaxed_in": "r²SCAN+rVV10"}, "bulk_crystal": {"cell": {"a": 10.487, "b": 15.97, "c": 7.647}, "sites": [["Zn", "8e", 0.0089, 0.1078, 0.1591], ["Zn", "8e", 0.2361, 0.0237, 0.3998], ["Te", "8e", 0.0286, 0.0945, 0.7104], ["Br", "8e", 0.0877, 0.2122, 0.3471], ["Br", "8e", 0.2078, 0.6287, 0.4423], ["O", "8e", 0.0575, 0.0108, 0.3065], ["O", "8e", 0.0893, 0.0778, 0.94], ["O", "8e", 0.1895, 0.0535, 0.6447]], "relaxed_in": "r²SCAN+rVV10", "starting_structure": "a measured one from the Crystallography Open Database"}}, "values": {"exfoliation_energy_meV_per_Å2": 18.5, "exfoliation_energy_meV_per_atom": 46, "layer_band_gap_eV": 3.81, "layer_gap_is_direct": true, "layer_valence_top_at": "Γ", "layer_conduction_bottom_at": "Γ", "layer_band_gap_hse06_eV": 4.71, "layer_band_gap_with_spin_orbit_eV": 3.71, "layer_ionisation_energy_eV": 7.43, "layer_electron_affinity_eV": 3.62, "layer_magnetic_order": "none", "layer_thickness_between_outermost_nuclei_Å": 6.49, "layer_strain_when_freed_percent": {"least": 0.2, "greatest": 0.7}, "layer_spacing_in_the_crystal_Å": 7.99, "shortest_contact_between_layers_Å": 3.32}, "ground_state": {"method": "r²SCAN+rVV10", "program": "dft", "energy_above_hull_meV_per_atom": 0, "magnetic_order": "none"}, "notes_on_the_results": {"notes": ["Where the edges lie is less sure than the gap, since other valleys may come close.", "In HSE06, by the DFT code, at the same positions and without spin–orbit coupling, the layer's gap is 4.71 eV, direct or nearly so. The crystal's gap in HSE06 is 4.55 eV.", "In the DFT code's r²SCAN+rVV10, the layer's gap is 3.71 eV with spin–orbit coupling and 3.81 eV without. The edges weren't searched for, so the gap with it may be narrower.", "The remaining notes are on the crystal's structure and ground state.", "The ground state's band edges weren't searched for again with spin–orbit coupling, so its gap with that may be too wide."]}, "run_times": {"this_property": ["r²SCAN+rVV10 single point, 13 runs: from 18 s (32 atoms, 9 k-points, cell with vacuum) to 1.7 min (64 atoms, 18 k-points) on 16 vCPUs, summing to 9.3 min.", "r²SCAN+rVV10 relaxation in a fixed cell, 4 runs (32 atoms, 9 k-points, cell with vacuum): from 22 s (5 steps) to 66 s (7 steps) on 16 vCPUs (Intel Xeon), summing to 2.5 min.", "r²SCAN+rVV10 single point with band energies, 4 runs (32 atoms, 9 k-points, cell with vacuum): from 29 s (bands at 10 k-points) to 65 s (bands at 29 k-points) on 16 vCPUs (Intel Xeon), summing to 2.8 min.", "HSE06 single point with band energies, 2 runs (4 k-points): 60 s (64 atoms, bands at 2 k-points) and 67 s (32 atoms, bands at 1 k-point, cell with vacuum) on 32 vCPUs (Intel Xeon).", "r²SCAN+rVV10+SOC single point with band energies (32 atoms, 6 k-points, bands at 12 k-points, cell with vacuum): 67 s on 16 vCPUs (Intel Xeon).", "Together these used 5.3 vCPU-hours."]}}